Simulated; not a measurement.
{"material": "amorphous LaAlO₃", "defect": "interstitial O", "method": "These results are calculated by density functional theory, in the hybrid HSE06 unless a key names another functional. The film is modelled by 6 periodic cells, with no surface, which were chosen from 8 for a low energy and a wide gap. First the learned potential PET-MAD-S 1.6 quenched them from the melt at about 60 K/ps, with springs to keep hot anions from pairing. r²SCAN then aged each by keeping whichever of over 100 local disturbances lowered it, and r²SCAN+rVV10 relaxed it to zero stress. Plain r²SCAN then relaxed its atoms once more. Each site is a random hollow of a cell. The film only relaxes about the defect, and isn't melted or annealed with it. The search can move the defect by a bond or more, and to another place at each charge. Our plane-wave PAW DFT code relaxed each charge at fixed volume and spin, first in r²SCAN (500 eV) from distorted starts and from the neighbouring charges' structures, and then in HSE06 (450 eV) from the best of those, at the k-point (¼, ¼, ¼), with Γ too for the band edges. Spin–orbit coupling and zero-point motion are left out. Charged cells have Kumagai and Oba's correction, and vertical levels that of Gake et al., both in our own code, with the film's dielectric constants from perturbation theory in r²SCAN, at Γ in one to three of its cells.", "known_error": "In our tests, mostly on vacancies, H and main-group guests in oxides and nitrides, a site's thermodynamic level in HSE06 moved by 0.05 eV in VASP at the same structures (root mean square), by 0.2 in a cell four times as large, and by 0.2 with 60% more starts, which moved a mean of six sites by 0.1. Most hardly moved, and a few by 1 eV or more. Those starts moved HSE06's vertical levels by 0.4 eV, and formation energies in both HSE06 and r²SCAN by 0.2, apart from two sites in Si₃N₄. Where we compared them, HSE06's gaps of such cells lay from about 1.5 eV under measured ones (SiO₂ and AlN) to about 1 over (Nb₂O₅), so whether a level near an edge is in a real film's gap isn't settled.", "check_against_measurements": "In HSE06, eleven vertical levels in amorphous oxides were 0.9 eV from measured absorption, photoemission and detrapping energies (root mean square), which misses our bar of 0.6, though an absorption also has the attraction that these leave out. The error in a change was 1.2 eV, against 2.1 for predicting none. HSE06's thermodynamic levels in two silicate glasses failed against redox potentials in melts: under 80% of pairs were in order, and changes were worse than predicting none. A melt compensates each charge and these cells don't, and the errors follow the defect's charge, by about 1 eV for each unit.", "definitions": "A level is the Fermi level at which two relaxed charges are equal in energy, whatever barrier lies between them. A vertical level keeps the atoms of its first charge, and has no attraction between electron and hole. Each method's edges are its own highest filled and lowest empty levels of the same cell with nothing added. They can be tail states, and they and the film's own traps can lie on the miscoordinated atoms that a fast quench leaves. U is the level at which a charge gains an electron less that at which it loses one. It is given only at sites where every carrier is on or beside the defect, so its mean needn't be the difference of the mean levels. A carrier counts as spread if under about half of it lies in a sphere of 15 atoms' volume. So small a cell can't hold a shallow, hydrogen-like state. A state with no unpaired electron is spin-restricted. Each method has its own state of each charge, which is the lowest that it found, except that one with a spread carrier has to be 0.7 eV lower to count, and one with a carrier trapped elsewhere 0.5 eV. Charges that weren't tried can be lower, as the film itself can trap further carriers. A bond is any contact within 0.45 Å of the covalent radii's sum that no third atom bridges at over 80°. Formation energies have the Fermi level at the method's own valence edge, and exchange atoms with O₂ molecules. They leave out what the glass itself gained, where undoing the defect shows a gain. An atom's spin or share is that in its Voronoi cell.", "charges_tried": ["+1", "0", "−1", "−2"], "site": "3 of 6", "place_angstrom": [7.47, 5.63, 4.66], "the_host_cells_atoms_by_number_of_bonds_in_r2scan": {"Al": {"4": 19, "5": 2}, "La": {"6": 5, "7": 14, "8": 1, "9": 1}, "O": {"3": 23, "4": 38, "5": 2}}, "structure_before_relaxing_made_from_the_r2scan_host": {"lattice_angstrom": [[11.332, 0.289, -0.009], [0.288, 11.696, -0.043], [-0.014, -0.048, 11.391]], "positions_angstrom": {"Al1": [4.22, 6.89, 7.41], "Al2": [6.36, 9.76, 7.39], "Al3": [9.14, 10.61, 2.64], "Al4": [6.61, 5.69, 11.42], "Al5": [6.02, 2.15, 4.17], "Al6": [5.39, 3.03, 1.18], "Al7": [9.27, 9.07, 5.25], "Al8": [6.73, 0.78, 8.24], "Al9": [10.69, 9.24, 0.41], "Al10": [2.46, 10.74, 2.76], "Al11": [7.41, 11.11, 5.25], "Al12": [1.83, 2.21, 9.28], "Al13": [9.64, 5.77, 4.71], "Al14": [2.27, 3.76, 0.57], "Al15": [2.52, 9.67, 0.08], "Al16": [8.37, 2.14, 6.21], "Al17": [7.69, 10.4, 10.29], "Al18": [0.33, 8.42, 3.4], "Al19": [1.83, 5.72, 2.81], "Al20": [10.42, 1.6, 8.35], "Al21": [4.08, 7.48, 1.73], "La22": [7.16, 7.53, 2.71], "La23": [0.74, 7.24, 6.71], "La24": [10.28, 5.28, 1.05], "La25": [4.07, 8.84, 4.82], "La26": [1.41, 10.44, 8.62], "La27": [11.18, 1.09, 0.65], "La28": [5.16, 8.24, 10.09], "La29": [1.58, 6.44, 10.12], "La30": [5.7, 11.02, 2.06], "La31": [7.32, 6.85, 6.57], "La32": [8.86, 7.44, 9.9], "La33": [4.57, 4.0, 8.62], "La34": [3.71, 0.55, 6.22], "La35": [1.33, 3.65, 6.16], "La36": [4.19, 0.34, 10.24], "La37": [10.05, 4.83, 7.87], "La38": [11.36, 0.13, 5.2], "La39": [4.44, 5.01, 4.81], "La40": [2.5, 2.06, 3.14], "La41": [8.19, 2.7, 10.36], "La42": [8.75, 2.63, 3.09], "O43": [0.9, 5.41, 8.15], "O44": [11.14, 5.66, 5.6], "O45": [5.4, 5.62, 7.05], "O46": [6.68, 6.4, 9.81], "O47": [0.99, 8.23, 8.74], "O48": [1.59, 5.32, 1.06], "O49": [2.4, 3.65, 10.2], "O50": [7.17, 2.9, 5.22], "O51": [5.68, 11.31, 8.11], "O52": [2.44, 10.52, 6.48], "O53": [1.12, 2.66, 1.25], "O54": [5.78, 10.42, 5.69], "O55": [2.11, 4.34, 3.9], "O56": [7.66, 9.73, 2.36], "O57": [4.38, 2.38, 4.61], "O58": [1.89, 9.23, 3.41], "O59": [7.91, 9.44, 6.34], "O60": [3.21, 10.84, 1.17], "O61": [9.77, 1.91, 5.15], "O62": [5.22, 8.37, 7.45], "O63": [3.37, 9.92, 9.95], "O64": [4.96, 8.77, 2.56], "O65": [3.75, 3.53, 1.46], "O66": [8.91, 7.47, 4.58], "O67": [0.89, 0.22, 2.89], "O68": [9.0, 2.55, 7.82], "O69": [10.5, 9.46, 2.22], "O70": [1.67, 1.52, 5.32], "O71": [3.71, 6.55, 9.04], "O72": [6.22, 3.98, 11.37], "O73": [3.38, 6.54, 3.02], "O74": [3.4, 4.09, 6.66], "O75": [10.83, 7.5, 11.33], "O76": [9.23, 0.47, 2.06], "O77": [9.17, 9.74, -0.37], "O78": [10.13, 1.41, 10.04], "O79": [1.7, 0.75, 10.23], "O80": [11.07, 11.86, 7.42], "O81": [11.04, 9.12, 5.07], "O82": [8.59, 5.1, 5.97], "O83": [5.89, 6.99, 4.61], "O84": [8.08, 6.33, 0.85], "O85": [9.42, 4.93, 10.08], "O86": [7.49, 0.6, 6.64], "O87": [9.46, 3.07, 0.93], "O88": [0.76, 9.86, 11.37], "O89": [0.43, 2.48, 8.23], "O90": [7.25, 9.23, 8.97], "O91": [6.58, 0.5, 3.95], "O92": [6.18, 2.37, 8.69], "O93": [3.1, 7.04, 6.08], "O94": [3.8, 11.29, 3.76], "O95": [7.56, 0.32, 9.71], "O96": [3.06, 8.03, 0.41], "O97": [5.42, 6.73, 0.87], "O98": [9.02, 10.65, 4.44], "O99": [5.25, 1.35, 0.69], "O100": [0.45, 6.73, 3.13], "O101": [9.46, 4.92, 3.2], "O102": [3.29, 1.79, 8.36], "O103": [9.52, 7.13, 7.76], "O104": [6.15, 10.3, -0.23], "O105": [6.32, 3.06, 2.68], "O106": [7.47, 5.63, 4.66]}}, "gap_in_hse06_ev": 5.32, "gap_in_r2scan_ev": 4.25, "levels": [{"charges": "+1/0", "above_valence_edge_in_hse06_ev": 1.19, "below_conduction_edge_in_hse06_ev": 4.14, "above_valence_edge_in_r2scan_ev": 0.51}, {"charges": "0/−1", "above_valence_edge_in_hse06_ev": 2.7, "below_conduction_edge_in_hse06_ev": 2.62, "above_valence_edge_in_r2scan_ev": 1.82}, {"charges": "−1/−2", "above_valence_edge_in_hse06_ev": 1.6, "below_conduction_edge_in_hse06_ev": 3.72, "above_valence_edge_in_r2scan_ev": 0.79}, {"charges": "0/−2", "above_valence_edge_in_hse06_ev": 2.15, "below_conduction_edge_in_hse06_ev": 3.17, "above_valence_edge_in_r2scan_ev": 1.31}], "vertical_levels": [{"from_charge": "+1", "to_charge": "0", "above_valence_edge_in_hse06_ev": 3.17, "below_conduction_edge_in_hse06_ev": 2.15}, {"from_charge": "−1", "to_charge": "0", "above_valence_edge_in_hse06_ev": -0.04, "below_conduction_edge_in_hse06_ev": 5.36, "notes_on_hse06": ["Here it lies within the valence band."]}, {"from_charge": "−1", "to_charge": "−2", "above_valence_edge_in_hse06_ev": 4.33, "below_conduction_edge_in_hse06_ev": 0.99}, {"from_charge": "−2", "to_charge": "−1", "above_valence_edge_in_hse06_ev": -0.02, "below_conduction_edge_in_hse06_ev": 5.35, "notes_on_hse06": ["Here it lies within the valence band."]}], "u_by_charge_in_hse06_ev": {"0": 1.51, "−1": -1.1}, "states_in_hse06": [{"charge": "+1", "unpaired_electrons": 1, "carriers": "on or beside the defect", "lowest_of_the_charges_tried_at_fermi_levels": "below 1.19 eV", "formation_energy_in_hse06_ev": -0.95, "formation_energy_in_r2scan_ev": -0.44, "correction_included_in_hse06_ev": 0.15, "bonds_of_the_added_O": "O at 1.31, La at 2.43, La at 2.49 Å", "O_atoms_that_moved_over_1.2_angstrom_and_may_have_moved_the_defect": 3, "new_bonds_between_anions": ["O45–O106 at 1.31 Å"], "atoms_with_most_spin": [{"atom": "O45", "spin": 0.51, "from_the_added_atom_angstrom": 1.3, "bonds": "O at 1.31, La at 2.84, La at 2.91 Å"}, {"atom": "O106", "spin": 0.43}], "other_minima": [{"uncorrected_energy_over_this_in_hse06_ev": 0.23, "unpaired_electrons": 1, "carriers": "some trapped elsewhere in the film"}], "unpaired_electrons_tried_in_either_method": [1, 3], "starts": {"HSE06": 4, "r²SCAN": 30}, "largest_force_ev_per_angstrom": 0.023, "relaxed_positions_of_atoms_that_moved_over_0.15_angstrom": {"Al1": [3.97, 6.76, 7.25], "Al2": [6.41, 9.58, 7.26], "Al4": [6.57, 5.63, 11.72], "Al8": [6.66, 0.63, 8.2], "Al11": [7.31, 11.24, 5.17], "Al12": [1.89, 2.37, 9.13], "Al13": [9.93, 5.59, 4.7], "Al16": [8.55, 2.91, 6.08], "La23": [0.5, 7.33, 6.79], "La25": [3.9, 8.94, 4.86], "La28": [5.13, 8.32, 9.84], "La31": [7.47, 6.64, 6.51], "La32": [8.8, 7.31, 9.98], "La33": [4.67, 4.04, 8.86], "La35": [1.92, 3.94, 6.26], "La37": [10.28, 4.79, 8.0], "La38": [11.29, 0.36, 5.21], "La39": [4.7, 4.97, 4.08], "O43": [1.14, 5.43, 8.17], "O44": [11.36, 5.55, 5.71], "O45": [7.42, 4.74, 8.49], "O46": [6.53, 6.55, 10.25], "O50": [7.1, 3.02, 5.15], "O51": [5.62, 11.06, 8.1], "O54": [5.83, 10.29, 5.6], "O56": [7.64, 9.74, 2.21], "O57": [4.31, 2.48, 4.72], "O59": [7.93, 9.06, 6.38], "O61": [9.7, 2.04, 5.06], "O62": [5.33, 8.04, 7.27], "O66": [9.05, 7.26, 4.67], "O70": [1.65, 1.72, 5.37], "O73": [3.27, 6.7, 3.11], "O74": [4.17, 5.12, 6.6], "O79": [2.0, 0.8, 9.87], "O82": [8.91, 4.72, 5.95], "O83": [6.1, 6.67, 4.6], "O84": [8.11, 6.2, 1.04], "O85": [9.55, 4.93, 10.17], "O86": [7.28, 0.55, 6.6], "O87": [9.37, 2.95, 0.87], "O91": [6.47, 0.58, 3.86], "O92": [5.85, 2.03, 8.92], "O93": [2.78, 7.45, 6.21], "O96": [3.25, 8.0, 0.4], "O97": [5.46, 6.33, 1.51], "O98": [8.81, 10.53, 4.41], "O101": [9.7, 4.71, 3.23], "O102": [3.17, 2.5, 7.9], "O105": [6.15, 3.18, 2.74], "O106": [6.61, 4.52, 7.48]}}, {"charge": "0", "unpaired_electrons": 0, "carriers": "on or beside the defect", "lowest_of_the_charges_tried_at_fermi_levels": "above 1.19 eV and below 2.15 eV", "formation_energy_in_hse06_ev": 0.24, "formation_energy_in_r2scan_ev": 0.07, "bonds_of_the_added_O": "O at 1.46, La at 2.41, La at 2.43, La at 2.52 Å", "new_bonds_between_anions": ["O83–O106 at 1.46 Å"], "other_minima": [{"uncorrected_energy_over_this_in_hse06_ev": 0.09, "unpaired_electrons": 0}], "unpaired_electrons_tried_in_either_method": [0, 2], "starts": {"HSE06": 3, "r²SCAN": 31}, "largest_force_ev_per_angstrom": 0.022, "relaxed_positions_of_atoms_that_moved_over_0.15_angstrom": {"La25": [3.95, 8.99, 4.89], "O83": [5.8, 7.22, 4.7], "O105": [6.4, 2.93, 2.61], "O106": [6.46, 5.98, 4.33]}}, {"charge": "−1", "unpaired_electrons": 1, "carriers": "on or beside the defect", "formation_energy_in_hse06_ev": 2.94, "formation_energy_in_r2scan_ev": 1.88, "correction_included_in_hse06_ev": 0.07, "bonds_of_the_added_O": "La at 2.37, La at 2.42, La at 2.60 Å", "atoms_with_most_spin": [{"atom": "O106", "spin": 0.72}, {"atom": "O83", "spin": 0.28, "from_the_added_atom_angstrom": 2.1, "bonds": "La at 2.30, La at 2.37, La at 2.44, La at 2.68 Å"}], "other_minima": [{"uncorrected_energy_over_this_in_hse06_ev": 0.25, "unpaired_electrons": 1}, {"uncorrected_energy_over_this_in_hse06_ev": 0.3, "unpaired_electrons": 1}, {"uncorrected_energy_over_this_in_hse06_ev": 2.24, "unpaired_electrons": 1, "carriers": "some trapped elsewhere in the film"}, {"uncorrected_energy_over_this_in_hse06_ev": 2.5, "unpaired_electrons": 1, "carriers": "some trapped elsewhere in the film"}], "unpaired_electrons_tried_in_either_method": [1], "starts": {"HSE06": 5, "r²SCAN": 31}, "largest_force_ev_per_angstrom": 0.029, "relaxed_positions_of_atoms_that_moved_over_0.15_angstrom": {"La25": [4.0, 8.96, 4.88], "La31": [7.3, 6.72, 6.4], "O50": [7.31, 2.79, 5.15], "O53": [1.26, 2.57, 1.21], "O82": [8.74, 5.02, 5.99], "O83": [5.72, 7.42, 4.78], "O101": [9.68, 4.84, 3.22], "O105": [6.45, 2.84, 2.58], "O106": [6.62, 5.59, 4.16]}}, {"charge": "−2", "unpaired_electrons": 0, "lowest_of_the_charges_tried_at_fermi_levels": "above 2.15 eV", "formation_energy_in_hse06_ev": 4.53, "formation_energy_in_r2scan_ev": 2.68, "correction_included_in_hse06_ev": 0.16, "bonds_of_the_added_O": "Al at 1.74, La at 2.35, La at 2.44 Å", "O_atoms_that_moved_over_1.2_angstrom_and_may_have_moved_the_defect": 2, "other_minima": [{"uncorrected_energy_over_this_in_hse06_ev": 0.44, "unpaired_electrons": 0}], "unpaired_electrons_tried_in_either_method": [0], "starts": {"HSE06": 3, "r²SCAN": 17}, "largest_force_ev_per_angstrom": 0.019, "relaxed_positions_of_atoms_that_moved_over_0.15_angstrom": {"Al1": [4.45, 6.87, 7.36], "Al2": [6.54, 9.72, 7.37], "Al5": [5.83, 2.32, 4.27], "Al7": [9.22, 9.21, 5.36], "Al11": [7.51, 11.35, 5.31], "Al13": [10.35, 4.37, 4.7], "Al16": [8.16, 2.54, 6.22], "La23": [0.92, 7.02, 6.5], "La26": [1.58, 10.37, 8.33], "La29": [1.6, 6.62, 10.08], "La31": [7.6, 6.09, 5.97], "La32": [8.78, 7.37, 9.78], "La34": [3.88, 0.43, 6.16], "La35": [1.58, 3.31, 6.35], "La37": [10.2, 4.71, 8.04], "La38": [11.04, 0.53, 5.01], "La40": [2.16, 2.22, 3.25], "La42": [8.49, 2.5, 2.93], "O44": [11.34, 5.34, 5.76], "O45": [5.64, 5.61, 7.09], "O47": [0.98, 8.23, 8.47], "O50": [6.74, 3.31, 5.39], "O52": [2.93, 10.22, 6.53], "O53": [0.95, 2.75, 1.17], "O54": [5.97, 10.37, 5.6], "O55": [2.18, 4.49, 3.88], "O56": [7.62, 9.89, 2.22], "O57": [4.16, 2.43, 4.63], "O59": [8.18, 9.92, 6.6], "O61": [9.08, 1.65, 5.02], "O62": [5.37, 8.37, 7.38], "O65": [3.62, 3.4, 1.45], "O66": [8.53, 7.8, 4.64], "O68": [8.92, 2.46, 7.92], "O70": [1.8, 1.18, 5.55], "O74": [3.43, 4.34, 6.76], "O82": [9.07, 4.16, 5.96], "O83": [5.94, 6.73, 4.4], "O86": [7.16, 0.95, 6.61], "O91": [6.51, 0.72, 4.0], "O92": [6.03, 2.29, 8.92], "O93": [3.29, 7.02, 6.04], "O101": [11.34, 2.95, 4.4], "O102": [3.21, 1.87, 8.24], "O103": [9.17, 6.74, 7.64], "O105": [6.13, 3.16, 2.74], "O106": [9.47, 4.71, 3.24]}}]}